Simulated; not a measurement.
{"formula": "MnFeCl4", "space_group": "C2/m", "property": "magnetic ground state among collinear orders", "method": {"name": "r²SCAN+U+rVV10 (U = 1.7 eV on Mn and 2.5 eV on Fe)", "program": "dft", "known_error": "On oxides and halides with a U in our tests, it told rightly whether a magnet has a net moment or is an antiferromagnet in 158 of 184, missed measured ordered moments by 0.3 μB on average, and gave an order to 10 of 11 that really have none. Its competing phases and elements may have used any of our builds. Put on one zero, their energies agreed within 0.13 meV per atom in nine of ten, but about one magnetic run in fifty ended in another state."}, "notes": ["The moments are spins alone, and a site's is that within a sphere whose radius is about 0.4 of its atom's shortest bond.", "A label such as Cl1 counts that element's sites, in the structure's order.", "In our tests on five chlorides and bromides, the gap in r²SCAN with a U was up to 1.5 eV too narrow.", "With a U, an order of the d orbitals can distort a crystal far more than it really does."], "caution": "Some of these results are doubtful; see the notes after them.", "structure": {"cell": {"a": 6.341, "b": 3.613, "c": 11.812, "beta": 100.31}, "sites": [["Mn", "2a", 0, 0, 0], ["Fe", "2d", 0, 0.5, 0.5], ["Cl", "4i", 0.1265, 0, 0.3831], ["Cl", "4i", 0.2921, 0, 0.8782]], "relaxed_in": "r²SCAN+U+rVV10 (U = 1.7 eV on Mn and 2.5 eV on Fe)", "starting_structure": "a calculated one, made by putting other elements into a structure from the Materials Project or the Crystallography Open Database and relaxing it with the learned potential PET-OMat"}, "values": {"magnetic_order": "ferrimagnetic", "kind_of_order_is_decided_in_this_method": false, "net_moment_μB_per_formula_unit": 1.0, "magnetisation_T": 0.088, "site_moments_μB": {"Mn": 4.49, "Fe": -3.63, "Cl1": -0.09, "Cl2": 0.08}, "list_of_orders": [{"order": "the ground state's order (spins opposed in none of the Mn–Mn pairs at 3.61 Å, none of the Fe–Fe pairs at 3.61 Å, none of the Mn–Mn pairs at 3.65 Å and all of the Fe–Mn pairs at 6.18 Å)", "energy_meV_per_magnetic_atom": -0.6}, {"order": "spins opposed in none of the Mn–Mn pairs at 3.61 Å, none of the Fe–Fe pairs at 3.61 Å, none of the Mn–Mn pairs at 3.65 Å and half of the Fe–Mn pairs at 6.18 Å", "energy_meV_per_magnetic_atom": -0.3}, {"order": "parallel spins", "energy_meV_per_magnetic_atom": 0}, {"order": "spins opposed in all of the Mn–Mn pairs at 3.61 Å, all of the Fe–Fe pairs at 3.61 Å, half of the Mn–Mn pairs at 3.65 Å and 2/3 of the Fe–Mn pairs at 6.18 Å", "energy_meV_per_magnetic_atom": 1.3}]}, "ground_state": {"method": "r²SCAN+U+rVV10", "program": "dft", "energy_above_hull_meV_per_atom": 3}, "notes_on_the_results": {"notes": ["By their coarse meshes of k-points, the list's energies can be several meV off.", "The crystal's structure is within 0.1 Å of space group R-3m.", "The crystal's relaxation began in space group R-3m with 6 atoms in the primitive cell, and didn't keep that symmetry.", "The magnetic order is undecided, since the lowest states are too close to rank with confidence. One of them has opposed spins and no net moment, and the values are for another. Spins are parallel out to 3.65 Å, and opposed in all of the Fe–Mn pairs at 6.18 Å and in none of the Fe–Fe pairs at 6.28 Å.", "This is the lowest state found from 17 collinear starts. The list's distances and energies, per Mn or Fe atom, are from rougher runs with fewer k-points, on the structure relaxed from parallel spins. With the two compared states relaxed and with the full k-points, this state lies 0.6 meV per Mn or Fe atom below parallel spins. In the rougher runs, an opposed order at +1.4 meV per Mn or Fe atom has a gap in r²SCAN+U+rVV10 that is 0.44 eV wider than parallel spins'. The list leaves out further states, from +0.6 up.", "The electrons with a U may settle in several states, and this is the lowest that a search found in this cell. The orbitals with a U have less symmetry than the starting structure, and the atoms were free to follow. A run that starts from free atoms' orbitals, with high parallel spins, ends instead in a metal. That lies 107 meV per atom above the lowest state that a search of the orbitals finds, with both on a starting guess that a learned potential had relaxed and DFT hadn't."]}}